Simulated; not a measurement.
{"formula": "AcBrCl2", "space_group": "Pm", "property": "spin–orbit splittings at the band edges", "method": {"name": "r²SCAN with spin–orbit coupling", "program": "dft", "known_error": "In our tests on 11 semiconductors with no atom heavier than tellurium, r²SCAN's split-off energies were typically 5% under the measured ones (in Carrier and Wei, arXiv:cond-mat/0403409), while its gaps are usually too narrow, and its spin splittings have had only one test against measurement (Sakano et al., arXiv:1205.3005)."}, "notes": ["The bands, and so the gap, were made self-consistent with spin–orbit coupling, with no atom moved.", "Coordinates of k are in the reciprocal axes of the conventional cell.", "The remaining notes are on the crystal's structure and ground state.", "The gap of a halide in r²SCAN+rVV10 is typically 25 to 35% too narrow, by our tests.", "With spin–orbit coupling a gap in r²SCAN+rVV10 is usually too narrow, so it needn't be nearer the real one than the gap without."], "structure": {"cell": {"a": 7.657, "b": 4.6, "c": 7.76, "beta": 118.53}, "sites": [["Ac", "1a", 0, 0, 0], ["Ac", "1b", 0.331, 0.5, 0.6649], ["Br", "1a", 0.0221, 0, 0.416], ["Br", "1a", 0.5833, 0, 0.6062], ["Cl", "1a", 0.3641, 0, 0.9382], ["Cl", "1b", 0.2642, 0.5, 0.2416], ["Cl", "1b", 0.7424, 0.5, 0.0154], ["Cl", "1b", 0.9809, 0.5, 0.7382]], "relaxed_in": "r²SCAN+rVV10", "starting_structure": "a guess, made by putting other elements into another crystal's structure, and relaxing or resizing it with learned potentials"}, "values": {"r²SCAN_gap_without_the_coupling_eV": 5.13, "r²SCAN_gap_with_the_coupling_eV": 5.01, "valence_top_at": "near k = (0.03, 0, −0.01)", "conduction_bottom_at": "Γ", "valence_spin_splitting_meV": 5, "valence_spin_splitting_coefficient_α_eV_Å": 0.14, "conduction_spin_splitting_meV": 0, "conduction_spin_splitting_coefficient_α_eV_Å": "under 0.05"}, "ground_state": {"method": "r²SCAN+rVV10", "program": "dft", "energy_above_hull_meV_per_atom": 2, "magnetic_order": "none"}, "notes_on_the_results": {"notes": ["Without the coupling, neither edge is a threefold level that lies clear of the other bands, so no split-off energy is given.", "Spins at the valence edge: the band's two branches lie 5.2 meV apart. The edge lies 0.021 Å⁻¹ from Γ, where time reversal makes them meet, and 1.3 meV higher than the band there. Near Γ they part by 2αk, with a linear coefficient α of 0.14 eV Å along [2 0 1] and next to nothing across it. The spins keep mostly to one axis, along [0 1 0]. Their component along it makes up 98% of their squared length, with each direction of k weighted by its splitting squared. Rashba's pattern makes up 48% of the spins' squared length, with the same weights.", "Spins at the conduction edge: the band's two branches lie within 1 meV of each other. Near Γ they have no splitting that is linear in k, or one with a coefficient under 0.05 eV Å. The fit gives about 0.022, which is too small to be resolved here."]}, "run_times": {"this_property": ["r²SCAN single point, 2 runs (8 atoms): 12 s (45 k-points) and 28 s (150 k-points) on 4 vCPUs (AMD EPYC).", "r²SCAN single point with band energies, 2 runs (8 atoms, 45 k-points): 20 s (bands at 17 k-points) and 49 s (bands at 95 k-points) on 4 vCPUs (AMD EPYC).", "r²SCAN+SOC single point with band energies (8 atoms, 45 k-points, with a search for the band edges over many further k-points): 3.3 min on 16 vCPUs (Intel Xeon).", "Together these used 60 vCPU-minutes."]}}